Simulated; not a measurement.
{"formula": "Ba6PtS5", "space_group": "C2/m", "property": "Seebeck coefficient against doping and temperature", "of": {"carriers": "holes"}, "method": {"name": "Boltzmann equation at a constant relaxation time, on HSE06's bands with spin–orbit coupling, as our own script fitted them to its levels and r²SCAN's", "program": "The DFT code and BoltzTraP2 26.3.1", "known_error": "In our only tests with gaps over 1 eV in r²SCAN, on three oxides and TiCoSb, whose gaps reach 2.2 eV, it fell short of all 14 measured coefficients, typically by a third."}, "notes": ["BoltzTraP2 interpolated the bands from 353 k-points that symmetry leaves distinct, and misses further points near the edges by about 2 meV.", "Each mass is that of one parabolic band with as many holes and the same conductivity or Seebeck coefficient.", "The values without an axis are for grains of all orientations side by side. In so low a symmetry the axes are the conductivity's principal ones, which are found anew at each doping and temperature.", "While one sign of carrier conducts, the coefficient depends on how the relaxation time changes with energy, and not on its length. The second set of values has scattering in proportion to the density of states, which in doped crystals missed measurements by more, nearly always falling short, and sometimes had the wrong sign.", "The highest power factor is sought among the dopings of 10¹⁷ to 10²¹ per cm³ that give the coefficient the carriers' own sign, and leave the Fermi level within 0.5 eV of the gap.", "Doping only moves the Fermi level in the static crystal's bands, which is crude at 10²¹ per cm³. Phonon drag and polarons are left out, and whether the crystal can be so doped or so heated isn't calculated.", "The remaining notes are on the crystal's structure and ground state.", "The gap in r²SCAN+rVV10 is typically 20 to 30% too narrow, by our tests.", "With spin–orbit coupling a gap in r²SCAN+rVV10 is usually too narrow, so it needn't be nearer the real one than the gap without."], "structure": {"cell": {"a": 7.816, "b": 13.538, "c": 7.816, "beta": 109.48}, "sites": [["Ba", "4i", 0.2498, 0, 0.7499], ["Ba", "8j", 0.2502, 0.3334, 0.7505], ["Pt", "2a", 0, 0, 0], ["S", "2d", 0, 0.5, 0.5], ["S", "4g", 0, 0.3336, 0], ["S", "4h", 0, 0.1673, 0.5]], "relaxed_in": "r²SCAN+rVV10", "starting_structure": "a calculated one from the Alexandria database"}, "values": {"net_doping_per_cm3": [1e+18, 1e+19, 1e+20, 1e+21], "seebeck_coefficient_microvolt_per_K": {"300 K": [690, 491, 292, 91], "600 K": [738, 540, 341, 139], "900 K": [774, 575, 377, 177]}, "seebeck_coefficient_with_scattering_by_density_of_states_microvolt_per_K": {"300 K": [645, 447, 252, 60], "600 K": [711, 513, 314, 113], "900 K": [752, 553, 355, 155]}, "seebeck_coefficient_by_axis_microvolt_per_K": {"best conducting": {"300 K": [687, 488, 289, 82], "600 K": [730, 531, 332, 128], "900 K": [763, 565, 366, 165]}, "second": {"300 K": [704, 505, 309, 130], "600 K": [768, 569, 371, 173], "900 K": [799, 601, 403, 203]}, "third": {"300 K": [703, 505, 309, 130], "600 K": [774, 575, 377, 181], "900 K": [814, 616, 418, 221]}}, "conductivity_over_relaxation_time_1e18_per_ohm_m_s": {"300 K": [0.022, 0.22, 2.1, 16], "600 K": [0.011, 0.11, 1.1, 8.6], "900 K": [0.0065, 0.065, 0.64, 5.4]}, "conductivity_over_relaxation_time_by_axis_1e18_per_ohm_m_s": {"best conducting": {"300 K": [0.054, 0.53, 5.2, 39], "600 K": [0.026, 0.26, 2.5, 20], "900 K": [0.015, 0.15, 1.4, 12]}, "second": {"300 K": [0.0064, 0.064, 0.62, 5.1], "600 K": [0.004, 0.04, 0.39, 3.4], "900 K": [0.0027, 0.027, 0.26, 2.4]}, "third": {"300 K": [0.0048, 0.048, 0.46, 3.8], "600 K": [0.003, 0.03, 0.3, 2.6], "900 K": [0.0021, 0.021, 0.21, 1.9]}}, "fermi_level_below_the_valence_band_top_eV": {"300 K": [-0.15, -0.09, -0.03, 0.04], "600 K": [-0.37, -0.25, -0.13, 0.0], "900 K": [-0.6, -0.42, -0.24, -0.06]}, "conductivity_mass_in_electron_masses": {"300 K": [1.3, 1.3, 1.3, 1.8], "600 K": [2.6, 2.6, 2.6, 3.3], "900 K": [4.3, 4.4, 4.4, 5.2]}, "seebeck_mass_in_electron_masses": {"300 K": [4.6, 4.6, 4.5, 3.2], "600 K": [3.3, 3.3, 3.3, 2.7], "900 K": [2.9, 2.9, 2.9, 2.6]}, "highest_power_factor_over_relaxation_time_1e10_W_per_m_K2_s": {"300 K": 23, "600 K": 20, "900 K": 17}, "doping_at_that_power_factor_per_cm3": {"300 K": 3e+20, "600 K": 5e+20, "900 K": 8e+20}, "seebeck_coefficient_at_that_power_factor_microvolt_per_K": {"300 K": 193, "600 K": 200, "900 K": 201}, "gap_of_these_bands_eV": 3.21}, "ground_state": {"method": "r²SCAN+rVV10", "program": "dft", "energy_above_hull_meV_per_atom": 32, "magnetic_order": "none"}, "notes_on_the_results": {"notes": ["The bands are r²SCAN's, corrected by a fit to HSE06's own levels at 48 k-points. Near the edges the fit misses a point that is left out of it by about 18 meV, on average.", "The bands have a gap of 3.21 eV, against a gap of 2.64 eV in r²SCAN with spin–orbit coupling.", "Within 0.3 eV of their top, the valence bands have maxima at the zone-boundary point k = (0.5, 0.5, 0) (2 valleys), at the zone-boundary point k = (0, 1, 0.5) (one valley, 0.01 eV lower), at the zone-boundary point k = (0, 1, 0) (one valley, 0.08 eV lower), at a point near k = (0.18, 0.45, −0.27) (4 valleys, 0.12 eV lower) and further off at other points. Here k is in the reciprocal axes of the conventional cell. Near the valence band's top the fit misses one of HSE06's own levels by 50 meV, so a valley there may be only the fit's, and the holes' masses and coefficients may be well off. Valleys with a barrier of under 15 meV between them count as one."]}, "run_times": {"this_property": ["r²SCAN single point, 2 runs (12 atoms): 10 s (3×3×3 k-mesh) and 22 s (108 k-points) on 4 vCPUs (AMD EPYC).", "r²SCAN single point with band energies, 2 runs (12 atoms, 3×3×3 k-mesh): 10 s (bands at 61 k-points) and 13 s (bands at 82 k-points) on 16 vCPUs (AMD EPYC).", "r²SCAN single point with band energies, 2 runs (12 atoms, 3×3×3 k-mesh, bands at 15 k-points): 13 to 14 s each on 4 vCPUs (AMD EPYC).", "r²SCAN+SOC single point with band energies, 7 runs (12 atoms, 3×3×3 k-mesh): from 13 s (bands at 6 k-points) to 68 s (bands at 38 k-points) on 16 vCPUs, summing to 4.3 min.", "Gaussian-process model of a hybrid's correction to the bands, 4 runs: 2 to 4 s each on 4 vCPUs (Intel Xeon), summing to 12 s.", "HSE06+SOC single point with band energies, 3 runs (12 atoms, 12 k-points, light settings): from 99 s (bands at 18 k-points) to 4.9 min (bands at 12 k-points) on 16 vCPUs, summing to 9.8 min.", "BoltzTraP2, band interpolation and Boltzmann transport (12 atoms, 22 bands, 353 irreducible k-points): 6 s on 4 vCPUs (Intel Xeon).", "BoltzTraP2, band interpolation and search for valleys (12 atoms, 22 bands, 353 irreducible k-points): 2 s on 4 vCPUs (Intel Xeon).", "Together these used 4.0 vCPU-hours."]}}